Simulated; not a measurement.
{"step": "TaH2Cp2* → TaH2(Cp)* + (Cp)*", "abbreviations": {"Cp": "cyclopentadienyl, C5H5"}, "face": "ε-TaN(10-11)", "about": "Part of a network of reactions for the thermal atomic layer deposition of TaN on itself. The slab was cut from the crystal at rev-vdW-DF2's lattice (a = 5.210, c = 2.913 Å), and is 9.2 Å thick, with its lowest 58% of atoms held and N outermost. In rev-vdW-DF2 it had the lowest surface energy of 12 endings with the film's own formula, of 4 low-index faces that aren't polar, each in its smallest cell. In rev-vdW-DF2's tests of this slab with Cl, CO and an adatom, a finer k-mesh than the energies' moved an energy of adsorption by up to 0.02 eV (0.7%), a wider cell (where the site was the same) by 0.006 eV (0.3%), and more held layers by 0.03 eV (1.1%), where the percentages are of those energies' mean size. Vibrations are taken on a rigid slab, so by the reduced mass the stretch of a bond to one of its N, other than H's, can be a quarter or more too low. The film is taken to be this form of the crystal, though it may grow in another, or be amorphous.", "method": "Plane-wave PAW DFT in our DFT code. rev-vdW-DF2 made the structures and vibrations, from starts that learned potentials proposed, and r²SCAN+rVV10, optB88-vdW and RPBE are single points on those structures. optB88-vdW is close kin to rev-vdW-DF2, so their agreement shows little, and RPBE has no dispersion, so it binds large fragments too weakly. A star marks what is adsorbed. Each fragment is alone in its cell on a clean face, where a film that grows is crowded and rough. Energies are electronic, with no zero-point energy unless they say so. The slab is Ta84N84, with its lowest 98 atoms held, in a cell of 1.96 nm² by 27.5 Å, with a dipole correction. Its k-mesh is 2×2 shifted for structures and 2×2 shifted for energies, which are extrapolated from a Gaussian smearing of 0.2 eV. Each energy had a search for lower electronic states. rev-vdW-DF2's also tested for a magnet, and the other methods have spin only where it found one. Wavenumbers are with the slab held still, so by the reduced mass the stretch of a bond to one of its atoms is too low, by up to about half where that atom is much the lighter. Reactants and products are each at their lowest found, and apart, from runs that aren't among those timed here. Atoms count as bonded within 1.22 times the sum of their covalent radii plus 0.1 Å, and hollows of different stacking aren't told apart.", "search": "The learned potential PET-MAD began 32 scans, and refined the lowest, which it also tried at 24 other places. Another learned potential climbed from 32 copies of the lowest tops. A second search began from a low pose of TaH2Cp2* that DFT had relaxed. DFT tried 4 of the lowest paths, and a lower one may exist. Moves between sites and conformers are taken to be faster than the step. One calculator jumped between all these structures, which is the likely cause of any warning on its trajectory's energy.", "known_errors": ["Against 15 barriers of small molecules on Ru, Rh, Ir and NiAl, derived from measurements (three are those of functionals that match molecular beams, one of them RPBE), the mean absolute error was 0.41 eV (46% of the mean size) in rev-vdW-DF2, 0.50 (55%) in r²SCAN+rVV10, 0.35 (39%) in optB88-vdW and 0.16 (18%) in RPBE. On average rev-vdW-DF2 put the 7 from the gas 0.56 eV (77%) too low, the 5 splittings on the surface 0.29 eV (31%) too low and the 3 recombinations 0.28 eV (22%) too high. In rev-vdW-DF2, 29 differences between them of over 0.2 eV (0.87 on average) were 58% off, and 86% had the right sign. So rev-vdW-DF2 missed our pass mark (0.2 eV and 25%, with differences under 50% off and 85% right in sign). RPBE met it. Trends between faces are barely tested. No measured case had a halogen, a precursor or a large ligand, or was on Mo or a silicide.", "In all 26 whole reactions that were checked against tabulated enthalpies (of metal halides, carbonyls and RuO₄), all four methods put the way from the gaseous precursor to the film too far uphill, by a mean 1.6 to 1.9 eV a molecule (47% to 57% of the mean size). Their spread doesn't show this error, and how it's shared among the steps is unknown.", "A random 162 steps were searched again on PET-MAD alone, about three times as hard and from another seed. In rev-vdW-DF2 its top was over 0.1 eV lower (about 14% of a typical barrier) in 24, and that much higher in 11. Only 10 of the lower ones were converged saddles that lead to the products, and those were at most 0.5 eV lower.", "As a test of the program alone, VASP made r²SCAN+rVV10 single points on the same structures for 1099 steps of smaller fragments without spin. Its barriers differed from our DFT code's by a mean 0.004 eV (0.6% of their mean size), and by at most 0.03."], "outcome": "The top is a saddle that was converged on DFT's forces, with a negative curvature along its mode. DFT relaxations from its two sides gave the structures before and after it. Those could stop at 0.05 eV/Å, so either may be a shelf and no true minimum.", "top_above_the_reactants_eV": {"rev-vdW-DF2": 0.44, "r²SCAN+rVV10": 0.57, "optB88-vdW": 0.33, "RPBE": 0.07, "range": "0.50 eV, 142% of their mean size (0.24 eV without RPBE)"}, "reaction_energy_eV": {"rev-vdW-DF2": -1.3, "r²SCAN+rVV10": -1.34, "optB88-vdW": -1.29, "RPBE": -1.53, "range": "0.24 eV, 18% of their mean size (0.05 eV without RPBE)", "signs": "agree"}, "rates": {"about": "By transition-state theory, at kT/h over the highest in free energy of the top and the two sides, with no tunnelling, diffusion or count of equivalent paths. Where two fragments meet, a constant is per site, and is to be multiplied by both coverages. The adsorbate's atoms vibrate harmonically on a rigid slab, with imaginary modes and those under 50 cm⁻¹ raised to that, which understates the entropy of what is loosely bound.", "°C": [200, 300, 400], "forward": {"rev-vdW-DF2_zero_point_change_to_the_top_eV": -0.02, "rev-vdW-DF2_prefactor_over_the_top_at_300_°C_per_s": "2.4e+13", "log10_rate_constant_per_s": {"rev-vdW-DF2": [8.8, 9.6, 10.2], "r²SCAN+rVV10": [7.4, 8.5, 9.3], "optB88-vdW": [10.0, 10.6, 11.1], "RPBE": [12.8, 12.9, 13.0], "range": [5.4, 4.4, 3.7], "range_without_RPBE": [2.6, 2.1, 1.8]}}, "backward": {"rev-vdW-DF2_zero_point_change_to_the_top_eV": -0.05, "rev-vdW-DF2_prefactor_over_the_top_at_300_°C_per_s": "1.5e+13", "log10_rate_constant_per_s": {"rev-vdW-DF2": [-4.9, -1.7, 0.5], "r²SCAN+rVV10": [-6.7, -3.2, -0.7], "optB88-vdW": [-3.6, -0.7, 1.5], "RPBE": [-3.4, -0.5, 1.6], "range": [3.3, 2.7, 2.3], "range_without_RPBE": [3.1, 2.5, 2.2]}}}, "in_rev-vdW-DF2": {"apart": {"TaH2Cp2*": "Ta to 2 N and 4 Ta; C to 2 Ta; C to 3 Ta; H to 1 Ta (×3); C to 1 Ta (×2)", "TaH2(Cp)*": "Ta to 2 N and 4 Ta; H to 1 Ta (×2)", "(Cp)*": "C to 1 Ta (×2); C to 2 Ta; C to 3 Ta"}, "along_the_path": {"before": {"eV_against_the_top_on_the_structures_mesh": -0.43, "parting_Ta1–C2_Å": 2.71, "bonded": "Ta to 2 N and 4 Ta; C to 2 Ta; C to 3 Ta; H to 1 Ta (×3); C to 1 Ta (×2)"}, "top": {"eV_against_the_top_on_the_structures_mesh": 0.0, "parting_Ta1–C2_Å": 3.27, "bonded": "Ta to 2 N and 4 Ta; C to 1 Ta (×3); H to 1 Ta (×2)"}, "after": {"eV_against_the_top_on_the_structures_mesh": -0.84, "parting_Ta1–C2_Å": 4.55, "bonded": "Ta to 2 N and 4 Ta; C to 1 Ta (×2); H to 1 Ta (×2)"}}, "at_the_top": {"bonds_to_the_slab_Å": {"Ta1–N(s)": [2.12, 2.15], "Ta1–Ta(s)": [2.92, 3.04, 3.13, 3.38], "C2–Ta(s)": [2.38], "C4–Ta(s)": [2.43], "C10–Ta(s)": [2.32], "H22–Ta(s)": [2.1], "H23–Ta(s)": [1.86]}, "own_bonds_Å": {"Ta1–H3": 2.26, "C2–C4": 1.49, "C4–C6": 1.45, "C6–C8": 1.37, "C2–C10": 1.47, "C8–C10": 1.44, "Ta1–C12": 2.44, "Ta1–C14": 2.47, "C12–C14": 1.42, "Ta1–C16": 2.47, "C14–C16": 1.42, "Ta1–C18": 2.43, "C16–C18": 1.42, "Ta1–C20": 2.42, "C12–C20": 1.43, "C18–C20": 1.42, "Ta1–H22": 1.91, "Ta1–H23": 1.84}, "bader_charge_e": -0.42, "bader_charges_e": {"Ta1": 1.68, "C2": -0.32, "C4": -0.27, "C6": -0.02, "C8": -0.03, "C10": -0.27, "C12": -0.14, "C14": -0.13, "C16": -0.14, "C18": -0.14, "C20": -0.14}, "work_function_eV": {"clean": 4.27, "with_it": 3.93}, "d_band_centre_of_the_bonded_atoms_when_clean_eV": 0.92, "largest_move_of_a_slab_atom_Å": 0.17, "wavenumbers_cm-1": "109i 49 61 84 88 119 131 145 154 180 230 274 280 289 297 458 506 557 593 594 644 648 713 720 740 799 808 811 815 818 829 832 863 886 897 918 946 1000 1011 1021 1029 1034 1055 1060 1080 1118 1161 1222 1250 1290 1349 1352 1361 1365 1377 1420 1428 1447 1760 2847 2913 3073 3107 3126 3136 3139 3147 3153 3162", "structure_Å": "Ta1 0.00 0.00 1.15; C2 -3.03 -1.24 1.25; H3 -2.04 -0.88 1.57; C4 -3.34 -2.68 1.41; H5 -2.51 -3.39 1.59; C6 -4.54 -2.75 2.23; H7 -5.02 -3.68 2.53; C8 -5.04 -1.49 2.42; H9 -5.98 -1.25 2.91; C10 -4.17 -0.51 1.81; H11 -4.09 0.52 2.16; C12 1.60 -0.12 2.99; H13 2.64 0.14 2.81; C14 1.03 -1.42 2.89; H15 1.55 -2.32 2.58; C16 -0.35 -1.33 3.20; H17 -1.06 -2.15 3.20; C18 -0.65 0.04 3.49; H19 -1.62 0.43 3.77; C20 0.56 0.78 3.38; H21 0.67 1.85 3.53; H22 -1.35 1.34 1.15; H23 1.01 1.53 1.22; Ta(s) -1.51 -1.08 -1.26; Ta(s) 1.77 -1.59 -0.87; Ta(s) -1.84 2.10 -0.74; N(s) -0.34 0.69 -0.86; Ta(s) 1.59 1.77 -0.54; N(s) -0.06 -1.86 0.12; Ta(s) -4.20 -0.08 -0.47; Ta(s) -3.92 -3.52 -0.79"}}, "notes": ["Whatever has over nine atoms other than H is in a wider cell than the rest. Each energy is taken against its own cell's clean slab."], "doubts": ["Some of these results are doubtful; see the notes after them."], "notes_on_the_results": {"doubts": ["TaH2Cp2* has a ring that lies on the slab, and holds its Ta by only one carbon, so it's well on the way to splitting."]}, "run_times": ["a search for a fragment's poses with the learned potential PET-MAD (191 atoms): 2,205 s on 16 vCPUs (Intel Xeon).", "a search for a step's saddles with the learned potential PET-MAD, 2 runs (191 atoms): 1,623 to 3,618 s each on 16 vCPUs (Intel Xeon).", "rev-vdW-DF2 search for a saddle and its ends in our DFT code, with the learned potential PET-MAD choosing the steps, 3 runs (191 atoms): 2,127 to 14,421 s each on 16 vCPUs (AMD EPYC, Intel Xeon).", "rev-vdW-DF2 relaxation of a slab in our DFT code (168 atoms): 202 s on 16 vCPUs (Intel Xeon).", "a run of our DFT code that needed more memory, 2 runs (168 to 191 atoms): 312 to 420 s each on 16 vCPUs (AMD EPYC).", "rev-vdW-DF2 single point on a slab in our DFT code, with a search for lower electronic states, 2 runs (168 to 191 atoms): 890 to 1,826 s each on 32 vCPUs (AMD EPYC, Intel Xeon).", "r²SCAN+rVV10 single point on a slab in our DFT code, with a search for lower electronic states, 2 runs (168 to 191 atoms): 519 to 1,000 s each on 16 vCPUs (AMD EPYC, Intel Xeon).", "optB88-vdW single point on a slab in our DFT code, with a search for lower electronic states, 2 runs (168 to 191 atoms): 308 to 496 s each on 16 vCPUs (Intel Xeon).", "RPBE single point on a slab in our DFT code, with a search for lower electronic states, 2 runs (168 to 191 atoms): 431 to 484 s each on 16 vCPUs (Intel Xeon).", "rev-vdW-DF2 single point on a slab in our DFT code, with a search for lower electronic states (168 atoms): 192 s on 16 vCPUs (AMD EPYC).", "searches for saddles and their ends with a learned potential, and not DFT (191 atoms): 40 s on one shared H100.", "rev-vdW-DF2 force constants of an adsorbate by finite differences in our DFT code, 4 runs (191 atoms): 3,071 to 7,023 s each on 16 vCPUs (AMD EPYC, Intel Xeon)."]}